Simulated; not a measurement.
{"molecule": "SnCl4(PH3)", "what": "The cross section and rate for the ionisation of tetrachloro(phosphine)tin by electrons, with its polarisability, in the gas", "formula": "H3Cl4PSn", "ligands": {"PH3": "phosphine"}, "about": "Each species is calculated as one molecule in vacuum, in its lowest form found. Molecules are chosen to fill series, and some have never been made.", "series": ["The ions of MCl4(PH3), in the gas", "The ions of SnCl4L (L neutral), in the gas"], "method": {"structure": "The lowest form found of the neutral, a singlet, from starts that the learned potential OrbMol-v2 proposed. It was relaxed in ωB97X-D3(BJ), in PySCF.", "cross_section": "The binary-encounter-Bethe (BEB) model of Kim and Rudd (Phys. Rev. A 50, 3954), a formula with no fitted constant, on the binding and kinetic energies of Hartree–Fock orbitals from PySCF 2.15.1. Those are in def2-TZVP. The level with the largest share (93%) of the orbital that ωB97X-D3(BJ)'s ion lacks is moved to ωB97M-V's vertical ionisation energy, as is any that lies above that, and the others keep Hartree–Fock's energies, which are often too deep. The rates depend strongly on those levels, so they're rougher than the peak. It's the total over all the ions that a collision gives, but leaves out excitation followed by autoionisation. Orbitals of like energies are listed together. Atoms beyond Ne have that basis uncontracted, and SBKJC core potentials, after Huo and Kim (Chem. Phys. Lett. 319, 576). Ionisation from those cores is left out.", "on_G₀W₀'s_levels": "The same sum, on ωB97X-D3(BJ)'s orbitals in that basis, with their binding energies from PySCF's G₀W₀ (density-fitted, by analytic continuation), and with no level moved. Each estimates a band of the photoelectron spectrum, without spin–orbit coupling, though beyond about 20 eV a real band often breaks up into satellites. Levels that DFT puts deeper than 40 eV only keep DFT's energies, and are marked so. A level's make-up is Löwdin's, in the free atoms' orbitals.", "dipole_and_polarisability": "ωB97M-V without its VV10 term, in PySCF, with all electrons in x2c-TZVPPall and diffuse functions. The polarisability is the electronic part alone, from the dipole in small static fields."}, "checks_against_measurements": ["On 13 measured peak cross sections of main-group molecules (etchants, CO2 and halides of Si, Ga, Ge and Sn), BEB on Hartree–Fock's levels is off by a mean of 1.54 Å² (20.6%), and it misses the limits that were set beforehand (20% in values, 50% in their differences, and 85% of those with the right sign). Its mean signed error is -9.8%, and its largest is 3.71 Å². Its differences between related molecules are 38% off, and 10 of the 11 that are clearly not zero have the right sign. On those 13, BEB on G₀W₀'s levels is off by 22.7%, and misses the limits too. On 7 more (alcohols, oxides of nitrogen and C2H2), which are too few to judge, the two are off by 12.5% and 20.6%, or 16.1% and 19.5% with a rough value for SiMe4.", "The rates, and the cross sections away from the peak, aren't checked.", "On 240 measured photoelectron bands up to 20 eV, of 50 small closed-shell molecules with no metal (matched in order), G₀W₀ is off by a mean of 0.24 eV (1.6%) and at most 1.0 eV, which passes the limit of 3% that was set beforehand. On 58 measured first bands of closed shells, many with heavy atoms, G₀W₀ is off by a mean of 0.15 eV (1.3%) and at most 0.5 eV, which passes the limit of 3% that was set beforehand. Radicals' aren't checked.", "On 16 measured polarisabilities (of hydrides, halides, three metallocenes and OsO4), ωB97M-V is off by a mean of 0.31 Å³ (3.6%), which passes the limit of 6% that was set beforehand, as do its trends. It had no case like this one, so this counts as unchecked."], "vertical_ionisation_energy_eV": {"ωB97M-V": 10.57, "PBE0-D3(BJ)": 10.25, "r²SCAN-D4": 9.99, "B2GP-PLYP-D3(BJ)": 10.48, "CCSD(T)": 10.64}, "Hartree–Fock_orbitals_[binding_eV,kinetic_eV,electrons]": [[11.4, 21.1, 2, "moved to the ionisation energy"], [12.2, 24.0, 4], [12.7, 23.8, 4], [13.2, 22.5, 8], [14.8, 20.1, 4], [15.1, 17.2, 2], [16.2, 16.7, 4], [18.4, 15.4, 2], [25.1, 10.2, 2], [28.9, 14.6, 2], [29.6, 14.4, 4], [30.3, 12.5, 2]], "BEB_cross_section_Å²": {"12 eV": 0.209, "15 eV": 2.19, "20 eV": 7.18, "30 eV": 13.8, "50 eV": 18.9, "70 eV": 19.6, "100 eV": 18.7, "200 eV": 14.3, "500 eV": 8.11, "1000 eV": 4.84}, "its_peak": {"eV": 68, "Å²": 19.6}, "BEB_rate_coefficient_for_Maxwellian_electrons_m³_per_s": {"kT = 2 eV": {"value": 3e-16, "with_the_methods'_highest_and_lowest_ionisation_energies": [3e-16, 3.5e-16]}, "kT = 3 eV": {"value": 3.1e-15, "with_the_methods'_highest_and_lowest_ionisation_energies": [3.1e-15, 3.4e-15]}, "kT = 5 eV": {"value": 2.4e-14, "with_the_methods'_highest_and_lowest_ionisation_energies": [2.4e-14, 2.5e-14]}, "kT = 10 eV": {"value": 1.3e-13, "with_the_methods'_highest_and_lowest_ionisation_energies": [1.3e-13, 1.4e-13]}}, "on_G₀W₀'s_levels": {"G₀W₀_levels_[binding_eV,kinetic_eV,electrons,make-up]": [[10.9, 21.8, 2, "48% Cl 3p, 38% P 3p"], [11.4, 24.2, 4, "99% Cl 3p"], [11.9, 23.9, 4, "97% Cl 3p"], [12.3, 22.5, 8, "98% Cl 3p"], [13.9, 20.1, 4, "80% Cl 3p"], [14.1, 16.9, 2, "54% Cl 3p, 21% P 3p"], [15.4, 16.6, 4, "47% H 1s, 46% P 3p"], [17.1, 15.3, 2, "47% Cl 3p, 29% Sn 5s"], [22.5, 10.3, 2, "57% P 3s, 35% H 1s"], [24.4, 14.7, 2, "89% Cl 3s"], [25.0, 14.6, 4, "87% Cl 3s"], [25.7, 12.2, 2, "79% Cl 3s"]], "BEB_cross_section_Å²": {"12 eV": 0.299, "15 eV": 3.28, "20 eV": 8.94, "30 eV": 16.3, "50 eV": 21.5, "70 eV": 22.1, "100 eV": 20.9, "200 eV": 15.7, "500 eV": 8.85, "1000 eV": 5.27}, "its_peak": {"eV": 65, "Å²": 22.1}, "BEB_rate_coefficient_for_Maxwellian_electrons_m³_per_s": {"kT = 2 eV": 4.3e-16, "kT = 3 eV": 4.2e-15, "kT = 5 eV": 3e-14, "kT = 10 eV": 1.6e-13}, "agreement": "Its first level, at 10.86 eV, is 3% above ωB97M-V's vertical ionisation energy without its spin–orbit shift. Its peak is 13% above that on Hartree–Fock's levels, and its rate at kT = 3 eV is 34% above theirs."}, "in_ωB97M-V": {"dipole_moment_D": 5.0, "mean_polarisability_Å³": 18.4}, "atoms_in_ωB97X-D3(BJ)_Å": "Sn 0.000 0.000 0.000; Cl 1.284 -1.698 -0.903; Cl -0.457 1.828 -1.340; Cl -2.067 -1.029 -0.063; Cl 0.150 0.360 2.279; P 2.471 1.240 0.086; H 2.531 2.543 0.608; H 3.484 0.625 0.841; H 3.150 1.430 -1.129", "run_times": ["ωB97X-D3(BJ) relaxations of a neutral species, with its vibrations, and its single points in four functionals and with spin–orbit coupling, and its ions at that structure, its Hartree–Fock orbitals and its dipole in small fields, in PySCF (9 atoms): 718 s on 8 vCPUs (AMD EPYC).", "ωB97X-D3(BJ) single points of a neutral and its cation, with the neutral's Hartree–Fock orbitals and G0W0 levels, in PySCF (9 atoms): 200 s on 8 vCPUs (AMD EPYC)."]}